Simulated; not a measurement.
{"formula": "NiPd14In", "space_group": "Amm2", "property": "magnetic ground state among collinear orders", "method": {"name": "r²SCAN", "program": "dft", "known_error": "On metals of V to Ni other than oxides and halides in our tests, it told rightly whether a magnet has a net moment or is an antiferromagnet in 82 of 96, made strong magnets' net moments 14% too large on average, and gave moments to 13 of 22 that have no magnetic order. Its competing phases and elements may have used any of our builds. Put on one zero, their energies agreed within 0.13 meV per atom in nine of ten, but about one magnetic run in fifty ended in another state."}, "notes": ["The moments are spins alone, and a site's is that within a sphere whose radius is about 0.4 of its atom's shortest bond.", "A label such as Pd1 counts that element's sites, in the structure's order.", "Moments that are too large can reverse the polarisation's sign, as they do in iron.", "In our tests r²SCAN made most magnetic metals' net moments too large, a few by over half. A weak moment can be several times too large, and even a large one may not be real."], "caution": "Some of these results are doubtful; see the notes after them.", "values": {"magnetic_order": "ferromagnetic", "kind_of_order_is_decided_in_this_method": true, "net_moment_μB_per_formula_unit": 4.59, "magnetisation_T": 0.22, "site_moments_μB": {"Ni": 1.11, "Pd1": 0.3, "Pd2": 0.34, "Pd3": 0.28, "Pd4": 0.24, "Pd5": [0.22, 0.19], "Pd6": 0.37, "Pd7": 0.23}, "spin_polarisation_at_fermi_level_percent": -67, "list_of_orders": [{"order": "parallel spins", "energy_meV_per_magnetic_atom": 0}, {"order": "spins opposed in 1/4 of the Ni–Pd6 pairs at 4.81 Å and none of the Ni–Ni pairs at 5.51 Å", "energy_meV_per_magnetic_atom": 34}, {"order": "spins opposed in half of the Ni–Pd6 pairs at 4.81 Å and none of the Ni–Ni pairs at 5.51 Å", "energy_meV_per_magnetic_atom": 46}]}, "structure": {"cell": {"a": 9.057, "b": 5.571, "c": 9.524}, "sites": [["Ni", "2a", 0, 0, 0], ["Pd", "2b", 0.5, 0, 0.1556], ["Pd", "2b", 0.5, 0, 0.656], ["Pd", "4c", 0.2478, 0, 0.8262], ["Pd", "4c", 0.2519, 0, 0.3249], ["Pd", "4d", 0, 0.2509, 0.2486], ["Pd", "4e", 0.5, 0.2492, 0.9061], ["Pd", "8f", 0.2453, 0.2467, 0.0742], ["In", "2a", 0, 0, 0.4959]], "relaxed_in": "r²SCAN", "starting_structure": "a calculated one from the Alexandria database"}, "ground_state": {"method": "r²SCAN", "program": "dft", "energy_above_hull_meV_per_atom": 44}, "notes_on_the_results": {"notes": ["By their coarse meshes of k-points, the list's energies can be several meV off.", "The polarisation is averaged over about 0.1 eV, and is negative since it favours the minority spin.", "This is the lowest state found from nine collinear starts. The list's distances and energies, per Ni, are from rougher runs with fewer k-points, on the structure to which parallel spins first relaxed. The list leaves out further states, from +52 up.", "Parallel spins gain 7.5 meV per Ni by a distortion that changes the crystal's symmetry, to which an opposed start led. No other order was obtained there, so none is compared with it.", "A distortion to a lower symmetry shifts atoms by up to 0.05 Å, which is averaged out in the structure that is given."]}}